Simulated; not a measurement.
{"step": "RhCp(CO)2* + O* → RhCp(CO)* + CO2*", "covered_by": "O*, 8 in the cell, or 5.1 a nm²", "abbreviations": {"Cp": "cyclopentadienyl, C5H5"}, "face": "Rh(111)", "about": "Part of a network of reactions for the thermal atomic layer deposition of Rh on itself. The slab was cut from the crystal at rev-vdW-DF2's lattice (a = 3.811 Å), and is 6.6 Å thick, with its lowest 50% of atoms held. In rev-vdW-DF2's tests of this slab with Cl, CO and an adatom, a finer k-mesh than the energies' moved an energy of adsorption by up to 0.01 eV (0.6%), a wider cell (where the site was the same) by 0.04 eV (2.1%), and more held layers by 0.06 eV (3.0%), where the percentages are of those energies' mean size. The clean slab has no moment in rev-vdW-DF2, but r²SCAN+rVV10 has a magnetic state that is 3 meV an atom lower, which isn't used.", "method": "Plane-wave PAW DFT in our DFT code. rev-vdW-DF2 made the structures and vibrations, from starts that learned potentials proposed, and r²SCAN+rVV10, optB88-vdW and RPBE are single points on those structures. optB88-vdW is close kin to rev-vdW-DF2, so their agreement shows little. RPBE has no dispersion, so it binds large fragments too weakly, to the slab and to each other. A star marks what is adsorbed. Energies are electronic, with no zero-point energy unless they say so. PET-MAD ran with D3 dispersion. The slab is Rh100, with its lowest 50 atoms held, in a cell of 1.57 nm² by 25 Å, with a dipole correction. Its k-mesh is 2×2 shifted for structures and 3×3 for energies, which are extrapolated from a Gaussian smearing of 0.2 eV. Each energy had a search for lower electronic states. rev-vdW-DF2's also tested for a magnet, and the other methods have spin only where it found one. In a bond or a structure the slab's atoms are marked (s) and the layer's (l), and z is from the slab's highest atom under the layer alone. Atoms count as bonded within 1.22 times the sum of their covalent radii plus 0.1 Å, and hollows of different stacking aren't told apart. Wavenumbers are with the slab held still, so by the reduced mass the stretch of a bond to one of its atoms is too low, by up to about half where that atom is much the lighter. The layer is held still too, so the stretch of a heavy atom's bond to one of its light atoms can be several times too low. The layer's copies are spectators, and whatever the equation names is added to them. Every structure has that same count, which stay whole on the slab but are arranged anew, and its energy is taken against the layer alone, as its own search arranged it, which needn't be the lowest way. What is added can squeeze the spectators into the rest of a small cell, which can cost more than on a wide face at this coverage. Only a metal atom that is added, bare or in a complex, may bond to spectators, and not if one of its ligands is their like. Any other bond to one counts as another species, and so as another step. Whether such a layer would form, or last at a process's temperature, isn't tested here. Each reactant and product is at its lowest found, in a cell of its own with the whole layer. But RhCp(CO)2* was sought by landing the free molecule, so a lower form may lie behind a barrier. A path may pass through such a form, and the values still count from the given one.", "the_layer_alone_in_rev-vdW-DF2": {"copies_by_their_bonds": {"O to 3 Rh": 8}}, "search": "The learned potential PET-MAD began 18 scans and 40 guesses with the bonds half made, tried tops in 64 further arrangements of the spectators, and refined the lowest. DFT tried 3 of its lowest paths, and a lower one may exist. Moves between sites, of the spectators too, are taken to be faster than the step.", "known_errors": ["Against 15 barriers of small molecules on Ru, Rh, Ir and NiAl, derived from measurements (three are those of functionals that match molecular beams, one of them RPBE), the mean absolute error was 0.41 eV (46% of the mean size) in rev-vdW-DF2, 0.50 (55%) in r²SCAN+rVV10, 0.35 (39%) in optB88-vdW and 0.16 (18%) in RPBE. On average rev-vdW-DF2 put the 7 from the gas 0.56 eV (77%) too low, the 5 splittings on the surface 0.29 eV (31%) too low and the 3 recombinations 0.28 eV (22%) too high. In rev-vdW-DF2, 29 differences between them of over 0.2 eV (0.87 on average) were 58% off, and 86% had the right sign. So rev-vdW-DF2 missed our pass mark (0.2 eV and 25%, with differences under 50% off and 85% right in sign). RPBE met it. Trends between faces are barely tested. No measured case had a halogen, a precursor or a large ligand, or was on Mo or a silicide.", "In all 26 whole reactions that were checked against tabulated enthalpies (of metal halides, carbonyls and RuO₄), all four methods put the way from the gaseous precursor to the film too far uphill, by a mean 1.6 to 1.9 eV a molecule (47% to 57% of the mean size). Their spread doesn't show this error, and how it's shared among the steps is unknown.", "That check is of clean faces. Among spectators only two values were checked, water's binding among O on Ru and CO's barrier to burning among O on Rh (with 0.44 of a layer, against the measured 0.5), and the mean absolute error was 0.18 eV (20% of the mean size) in rev-vdW-DF2, 0.33 (37%) in r²SCAN+rVV10, 0.18 (21%) in optB88-vdW and 0.27 (30%) in RPBE. These are too few for a pass.", "A lower arrangement may exist. A fragment that is no step's reactant has seldom had such a start.", "Of 161 random states and tops on covered faces, a search twice as long from another seed found one lower by over 0.1 eV for 29 (18%), by 1.12 eV at most, and only a higher one for 25. It found one for 1 of the 2 that had none.", "In 14 random cases with no spin in the narrower cells, VASP's r²SCAN+rVV10 gave the saddles' heights over their two ends within 0.008 eV of this program's on average (1.0% of their mean size), and 0.04 eV at worst."], "outcome": "The top is a saddle that was converged on DFT's forces, with a negative curvature along its mode. DFT relaxations from its two sides gave the structures before and after it. Those could stop at 0.05 eV/Å, so either may be a shelf and no true minimum.", "top_above_the_reactants_eV": {"covered": {"rev-vdW-DF2": 1.4, "r²SCAN+rVV10": 1.46, "optB88-vdW": 1.38, "RPBE": 1.45, "range": "0.08 eV, 6% of their mean size (0.08 eV without RPBE)"}, "clean": {"rev-vdW-DF2": 1.31, "r²SCAN+rVV10": 1.41, "optB88-vdW": 1.33, "RPBE": 1.45}}, "rise_of_the_top_from_the_clean_face_eV": {"rev-vdW-DF2": 1.06, "r²SCAN+rVV10": 1.02, "optB88-vdW": 1.0, "RPBE": 1.22, "range": "0.22 eV, 20% of their mean size (0.06 eV without RPBE)", "signs": "agree"}, "rates": {"about": "By transition-state theory, at kT/h over the highest in free energy of the top and the two sides, with no tunnelling, diffusion or count of equivalent paths. Where two fragments meet, a constant is per site, and is to be multiplied by both coverages. The adsorbate's atoms vibrate harmonically on a rigid slab, with imaginary modes and those under 50 cm⁻¹ raised to that, which understates the entropy of what is loosely bound. They leave out the layer's own vibrations and the entropy of its arrangements. The products apart have no energy here, so no rise to them is counted.", "°C": [200, 300, 400], "forward": {"rev-vdW-DF2_zero_point_change_to_the_top_eV": -0.03, "rev-vdW-DF2_prefactor_over_the_top_at_300_°C_per_s": "1.2e+13", "log10_rate_constant_per_s": {"rev-vdW-DF2": [-1.6, 1.0, 2.8], "r²SCAN+rVV10": [-2.2, 0.5, 2.4], "optB88-vdW": [-1.4, 1.2, 3.0], "RPBE": [-2.2, 0.5, 2.4], "range": [0.8, 0.7, 0.6], "range_without_RPBE": [0.8, 0.7, 0.6]}}}, "in_rev-vdW-DF2": {"apart": {"RhCp(CO)2*": "Rh to 3 Rh; C to 1 Rh (×2)", "O*": "O to 3 Rh"}, "along_the_path": {"before": {"eV_against_the_top_on_the_structures_mesh": -0.65, "parting_Rh1–C14_Å": 2.02, "forming_C14–O16_Å": 2.67, "bonded": "Rh to 3 Rh; C to 1 Rh (×2); O to 3 Rh"}, "top": {"eV_against_the_top_on_the_structures_mesh": 0.0, "parting_Rh1–C14_Å": 2.0, "forming_C14–O16_Å": 1.72, "bonded": "Rh to 3 Rh; C to 1 Rh (×2); O to 3 Rh"}, "after": {"eV_against_the_top_on_the_structures_mesh": -0.82, "parting_Rh1–C14_Å": 3.57, "forming_C14–O16_Å": 1.29, "bonded": "Rh to 3 Rh; C to 1 Rh (×2); O to 1 Rh"}}, "at_the_top": {"bonds_to_the_slab_Å": {"Rh1–Rh(s)": [2.74, 2.75, 2.83], "C12–Rh(s)": [1.96], "C14–Rh(s)": [2.41], "O16–Rh(s)": [2.05, 2.07, 2.18]}, "own_bonds_Å": {"Rh1–C2": 2.23, "Rh1–C4": 2.35, "C2–C4": 1.43, "Rh1–C6": 2.34, "C4–C6": 1.43, "Rh1–C8": 2.28, "C6–C8": 1.43, "Rh1–C10": 2.21, "C2–C10": 1.44, "C8–C10": 1.42, "Rh1–C12": 2.06, "C12–O13": 1.18, "Rh1–C14": 2.0, "C14–O15": 1.18, "C14–O16": 1.72}, "bader_charge_e": -0.44, "bader_charges_e": {"Rh1": 0.47, "C2": -0.08, "C4": -0.07, "C6": -0.08, "C8": -0.06, "C10": -0.07, "C12": 0.85, "O13": -1.08, "C14": 1.06, "O15": -1.1, "O16": -0.78}, "work_function_eV": {"the_layer_alone": 6.08, "with_it": 5.26}, "wavenumbers_cm-1": "314i 46 55 60 73 85 113 127 138 195 231 261 265 282 328 357 367 384 413 458 501 551 561 619 792 802 807 833 843 900 916 987 1002 1039 1045 1104 1247 1321 1335 1400 1412 1807 1820 3128 3138 3145 3150 3161", "to_the_nearest_spectators_Å": ["H5–O(l) 2.52", "H7–O(l) 2.75", "O15–O(l) 3.11"], "structure_Å": "Rh1 0.00 0.00 2.29; C2 0.65 1.53 3.78; H3 0.14 2.49 3.83; C4 1.84 1.25 3.05; H5 2.43 1.97 2.49; C6 2.14 -0.14 3.22; H7 2.99 -0.66 2.79; C8 1.17 -0.70 4.11; H9 1.13 -1.73 4.43; C10 0.25 0.33 4.47; H11 -0.61 0.22 5.12; C12 -0.59 -1.95 2.04; O13 -0.93 -2.77 2.81; C14 -1.89 0.64 2.37; O15 -2.47 1.38 3.08; O16 -2.99 -0.18 1.33; Rh(s) -1.49 0.68 -0.01; Rh(s) -0.20 -1.69 0.13; Rh(s) 1.20 0.68 -0.07; Rh(s) -4.28 0.70 -0.03; Rh(s) -2.86 -1.66 -0.09; O(l) 3.83 3.65 1.24; O(l) 5.19 -0.07 1.25; O(l) -1.52 3.67 1.21"}}, "notes": ["Some of the clean face's values are from a cell of another width."], "doubts": ["Some of these results are doubtful; see the notes after them."], "notes_on_the_results": {"doubts": ["On PET-MAD 7 of 64 starts of RhCp(CO)2* on the clean face broke up, so it may split as it lands. Its state is only the lowest that stayed whole."]}, "run_times": ["a search for a fragment's layers with the learned potential PET-MAD (133 atoms): 1,316 s on 16 vCPUs (AMD EPYC).", "anneals by molecular dynamics, and relaxations with a learned potential, and not DFT (108 atoms): 112 s on one shared H100.", "relaxations with a learned potential, and not DFT (108 atoms): 1 s on one shared H100.", "rev-vdW-DF2 relaxation of a slab in our DFT code, 4 runs (108 atoms): 73 to 109 s each on 16 vCPUs (AMD EPYC).", "rev-vdW-DF2 single point on a slab in our DFT code, with a search for lower electronic states, 3 runs (108 atoms): 47 to 1,023 s each on 16 vCPUs (AMD EPYC).", "a search for a fragment's poses with the learned potential PET-MAD (115 atoms): 945 s on 16 vCPUs (AMD EPYC).", "a search for a step's saddles with the learned potential PET-MAD, 2 runs (116 to 124 atoms): 2,320 to 2,649 s each on 16 vCPUs (AMD EPYC).", "a search for a fragment's poses among spectators with the learned potential PET-MAD (123 atoms): 1,003 s on 16 vCPUs (AMD EPYC).", "rev-vdW-DF2 search for a saddle and its ends in our DFT code, with the learned potential PET-MAD choosing the steps (124 atoms): 2,940 s on 16 vCPUs (AMD EPYC).", "r²SCAN+rVV10 single point on a slab in our DFT code, with a search for lower electronic states, 2 runs (108 to 124 atoms): 278 to 606 s each on 16 vCPUs (AMD EPYC).", "optB88-vdW single point on a slab in our DFT code, with a search for lower electronic states, 2 runs (108 to 124 atoms): 90 to 216 s each on 16 vCPUs (AMD EPYC).", "RPBE single point on a slab in our DFT code, with a search for lower electronic states, 2 runs (108 to 124 atoms): 76 to 122 s each on 16 vCPUs (AMD EPYC).", "a run of our DFT code that needed more memory (124 atoms): 1,600 s on 16 vCPUs (AMD EPYC).", "rev-vdW-DF2 single point on a slab in our DFT code, with a search for lower electronic states (124 atoms): 665 s on 32 vCPUs (AMD EPYC).", "rev-vdW-DF2 force constants of an adsorbate by finite differences in our DFT code, 3 runs (124 atoms): 1,450 to 1,706 s each on 16 vCPUs (AMD EPYC, Intel Xeon)."]}